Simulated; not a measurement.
{"subject": "A step of wet etching: the Si–O bond of Si(OSiH₃)₂(CH₃)–OSiH₃, attacked in water by water, helped by ethylenediamine, with 3 further water molecules", "context": "The cluster is a free molecule that stands for one site of a low-k organosilicate, with no lattice to hold it. The etchant is met in amine etchants and strippers. Clusters and etchants are crossed systematically, so this needn't be a workable etch, and one step's rate isn't a film's etch rate.", "cluster_smiles": "C[Si:1](O[SiH3])(O[SiH3])[O:2][SiH3]", "etchant_smiles": "[OH2:3].NCCN", "numbered_atoms": "1 is the centre, 2 leaves it, and 3 or an atom like it attacks. Protons on N, O, S and halogens are free to move, so the names are of the starting forms.", "total_charge": 0, "method": {"search": "A learned potential (OrbMol-v2), with a correction for the solvent that we fitted to DFT, searched at random for the complexes, intermediates and saddles, with protons passing directly or by way of the other molecules. It kept only paths on which the named etchant breaks the named bond, though a water may bind the centre too, and which leave the cluster's other bonds whole. So an attack by another of the molecules, on another bond or on a capping group may be faster. Most of that search ran on a quicker network that we taught to copy the potential, which then refined the lowest. All structures are closed shells, so no path by way of radicals, or of the solid's own electrons and holes, was searched.", "structures_and_vibrations": "B3LYP-D4 in PySCF, in a C-PCM continuum of water with SMD's radii (but at least 2 Å for metals), then converged the lowest candidates, followed each saddle downhill to both its ends by relaxations in short steps, and gave the vibrations, by differences of its forces. Its basis is def2-SVP on H to F, and def2-TZVP on heavier atoms without the main groups' f functions, with diffuse functions on N, chalcogens and halogens. Every structure, vibration and energy here is from DFT or beyond. ", "energies": "Final energies are single points by PySCF, in the def2-TZVPD basis with density fitting, in SMD's continuum of water at 25 °C, with SMD18's radii for Br and I and at least 2 Å for each metal. Elements past Kr have def2's scalar-relativistic core potentials, and there is no other relativity, no spin–orbit coupling and no counterpoise correction. The second continuum is C-PCM, with 1.2 times the van der Waals radii (1.32 Å for H, and at least 2.4 Å for metals) and no surface tensions. The values in a vacuum are on the same structures. There most ions with two or more negative charges don't bind their last electrons, which only the basis holds in. CCSD(T) is a composite estimate of its basis limit in a vacuum, with ωB97M-V's solvation energy added: Hartree–Fock in quadruple zeta, MP2's correlation extrapolated from triple and quadruple zeta (both by PySCF), and Psi4's DLPNO-CCSD(T) less its local MP2 in triple zeta, with its normal cut-offs, but for a tight one on pairs and looser ones on triples. The bases are jun-cc-pV(n+d)Z for H, B to F and Al to Cl, cc-pwCVnZ for the d block, and aug-cc-pwCVnZ less its highest diffuse shell for the heavier p block, with core potentials from Cu on. The d block's outer cores and the heavier p block's d shells are correlated, and other cores are frozen. On 14 small reactions of ours, the local approximation was 0.014 eV (0.6% of their mean size) from canonical CCSD(T) on average, and at most 0.04 eV (3%), and bound every complex a little too weakly.", "charges_and_bond_orders": "Charges, Wiberg's bond orders (both in intrinsic atomic orbitals) and frontier levels are ωB97M-V's in SMD. Atoms are numbered by their lines in that point's own structure, and angles are in degrees.", "free_energies": "A free energy adds to each method's energy the zero-point and thermal terms of a rigid rotor and harmonic oscillator, with Grimme's free-rotor entropy for soft modes, at 1 mol/L. Each state is the lowest arrangement that was found for it, with no symmetry number or entropy of conformers, so values are for one bond. Changes of conformer and of hydrogen bonds, the moves of protons away from an intermediate's centre or within the reactants' and products' complexes, and a metal's uptake of water are all taken to be fast.", "barriers_and_rates": "The barrier is the largest rise in free energy along the path, from the separate reactants, their complex, or any intermediate that is reached before that rise's top. B3LYP-D4, with estimated thermal terms, judges which minima off the path are so reached. But where such a minimum seemed deep enough to raise the barrier, and its way in lay within about 30 kJ/mol of that top, ωB97M-V at 25 °C settles it for all methods. Every method's barrier is along the path that is lowest by ωB97M-V, which needn't be its own lowest. Rates are Eyring's, with no tunnelling or recrossing. The continuum is that of pure water at 25 °C at every temperature, which is a rough stand-in for a hot or concentrated bath, and its own entropy is counted in the energy. Bringing molecules together costs a gas's entropy here, so a barrier from the separate reactants probably grows too fast with temperature, by roughly 15 kJ/mol in 100 K, and these rates give no reliable activation energy."}, "known_errors": "These calculations missed their check against measurements, in every method. On 31 measured rates of molecules in water, ωB97M-V's barriers are 13 kJ/mol (17%) off on average, which is over a hundredfold in rate. It orders 49 of 53 clearly different pairs of molecules' rates rightly, but its differences are about as far off as the measured ones are large. Against 19 etch rates of Si, Ge and their compounds, each taken as one site's barrier, it's 27 kJ/mol (30%) off, and orders only 16 of 21 clear pairs rightly, so it doesn't predict selectivities. Its 22 activation energies are 30 kJ/mol (51%) too low on average. No molecule tested an oxidation, fluoride's attack on Si, or any bond of Si or Ge but Si–O, and nothing tested HfO₂, ZrO₂, a low-k film or any III–V compound but AlN. For Si–O bonds, ωB97M-V's barriers are 13 kJ/mol (19%) too high on average for four methylsiloxanes with H₃O⁺ and OH⁻, but 30 (30%) too low against six etch rates of silica. Water's own path also runs in such a bath, so a barrier above water's doesn't mean that this etchant slows the step. In our own tests, three new searches in place of the one, with an earlier and less thorough way of following them up, moved 102 barriers by 4 kJ/mol (6%) on average, 13 of them by over 10, and by at most 26. Converging and vibrating the structures again in a triple-zeta basis on every atom moved 21 smaller cases' barriers by 1.2 kJ/mol (1.4%) on average, and by at most 4. The forces leave out the grid's response. Adding it, on a finer grid, moved 34 structures' free energies by 0.3 kJ/mol on average (0.4% of a typical barrier), and by at most 3.", "separate_reactants": {"about": "The zero of every level is the cluster alone at 1 mol/L, and the etchant together with its waters at 1 mol/L, each in the continuum.", "cluster": {"centre": "Si2", "centre's_charge": 1.84, "centre's_neighbours": [{"atoms": "Si2–O7", "group": "O(Si), which leaves", "length_ang": 1.637, "bond_order": 0.72, "charge": -1.01, "hydrogen_bonds_accepted": 0}, {"atoms": "Si2–C1", "group": "CH₃", "length_ang": 1.834, "bond_order": 0.82, "charge": -0.93, "angle_from_the_leaving_atom": 111}, {"atoms": "Si2–O3", "group": "O(Si)", "length_ang": 1.637, "bond_order": 0.72, "charge": -1.01, "hydrogen_bonds_accepted": 0, "angle_from_the_leaving_atom": 108}, {"atoms": "Si2–O5", "group": "O(Si)", "length_ang": 1.637, "bond_order": 0.72, "charge": -1.01, "hydrogen_bonds_accepted": 0, "angle_from_the_leaving_atom": 108}], "highest_filled_eV": -10.901, "lowest_empty_eV": 0.839}, "etchant_with_its_waters": {"molecules": "C₂H₈N₂ + 4 H₂O", "highest_filled_eV": -9.673}}, "mechanism": "associative: the centre takes a new group, and the bond breaks afterwards", "lowest_path_found": [{"point": "the reactants' complex", "molecules": "Si₄CH₁₂O₃ + C₂H₈N₂ + 4 H₂O", "free_energy_at_25_C_kJ_per_mol": {"ωB97M-V": 28.2, "PBE0-D3(BJ)": 26.6, "r²SCAN-D4": 28.9, "LC-ωPBE-D3(BJ)": 26.6, "ωB97M-V in C-PCM": 36.3}, "energy_without_thermal_terms_by_ωB97M-V_kJ_per_mol": -32.9, "centre": "Si2", "centre's_charge": 1.83, "centre's_neighbours": [{"atoms": "Si2–O7", "group": "O(Si), which leaves", "length_ang": 1.636, "bond_order": 0.73, "charge": -1.01, "hydrogen_bonds_accepted": 0}, {"atoms": "Si2–C1", "group": "CH₃", "length_ang": 1.834, "bond_order": 0.82, "charge": -0.93, "angle_from_the_leaving_atom": 111}, {"atoms": "Si2–O3", "group": "O(Si)", "length_ang": 1.629, "bond_order": 0.73, "charge": -1.0, "hydrogen_bonds_accepted": 0, "angle_from_the_leaving_atom": 109}, {"atoms": "Si2–O5", "group": "O(Si)", "length_ang": 1.648, "bond_order": 0.7, "charge": -1.0, "hydrogen_bonds_accepted": 1, "angle_from_the_leaving_atom": 107}]}, {"point": "saddle 1", "what": "Between the two ends of its descents, Si2–O14 forms and H39 moves from O14 to N13.", "unstable_mode_per_cm": "625i", "that_mode_mostly_changes": ["N13–H39", "O14–H39"], "free_energy_at_25_C_kJ_per_mol": {"ωB97M-V": 62.8, "PBE0-D3(BJ)": 63.1, "r²SCAN-D4": 55.1, "LC-ωPBE-D3(BJ)": 62.6, "ωB97M-V in C-PCM": 60.5}, "energy_without_thermal_terms_by_ωB97M-V_kJ_per_mol": -7.2, "centre": "Si2", "centre's_charge": 1.76, "centre's_neighbours": [{"atoms": "Si2–O7", "group": "O(Si), which leaves", "length_ang": 1.695, "bond_order": 0.65, "charge": -0.99, "hydrogen_bonds_accepted": 1}, {"atoms": "Si2–C1", "group": "CH₃", "length_ang": 1.872, "bond_order": 0.78, "charge": -0.91, "angle_from_the_leaving_atom": 121}, {"atoms": "Si2–O3", "group": "O(Si)", "length_ang": 1.681, "bond_order": 0.67, "charge": -1.0, "hydrogen_bonds_accepted": 0, "angle_from_the_leaving_atom": 117}, {"atoms": "Si2–O5", "group": "O(Si)", "length_ang": 1.767, "bond_order": 0.54, "charge": -1.03, "hydrogen_bonds_accepted": 0, "angle_from_the_leaving_atom": 90}, {"atoms": "Si2–O14", "group": "OH₂", "length_ang": 1.908, "bond_order": 0.42, "charge": -0.77, "hydrogen_bonds_accepted": 0, "angle_from_the_leaving_atom": 86}], "other_changing_bonds": [{"atoms": "N13–H39", "length_ang": 1.348, "bond_order": 0.38}, {"atoms": "O14–H39", "length_ang": 1.164, "bond_order": 0.47}]}, {"point": "intermediate 1", "what": "an adduct", "molecules": "Si₄CH₁₃O₄⁻ + C₂H₉N₂⁺ + 3 H₂O", "free_energy_at_25_C_kJ_per_mol": {"ωB97M-V": 41.0, "PBE0-D3(BJ)": 44.0, "r²SCAN-D4": 38.5, "LC-ωPBE-D3(BJ)": 39.8, "ωB97M-V in C-PCM": 45.2}, "energy_without_thermal_terms_by_ωB97M-V_kJ_per_mol": -37.8, "centre": "Si2", "centre's_charge": 1.75, "centre's_neighbours": [{"atoms": "Si2–O7", "group": "O(Si), which leaves", "length_ang": 1.824, "bond_order": 0.48, "charge": -1.01, "hydrogen_bonds_accepted": 1}, {"atoms": "Si2–C1", "group": "CH₃", "length_ang": 1.878, "bond_order": 0.76, "charge": -0.91, "angle_from_the_leaving_atom": 93}, {"atoms": "Si2–O3", "group": "O(Si)", "length_ang": 1.695, "bond_order": 0.65, "charge": -1.0, "hydrogen_bonds_accepted": 0, "angle_from_the_leaving_atom": 87}, {"atoms": "Si2–O5", "group": "O(Si)", "length_ang": 1.827, "bond_order": 0.48, "charge": -1.01, "hydrogen_bonds_accepted": 1, "angle_from_the_leaving_atom": 175}, {"atoms": "Si2–O16", "group": "OH", "length_ang": 1.683, "bond_order": 0.7, "charge": -0.88, "hydrogen_bonds_accepted": 1, "angle_from_the_leaving_atom": 90}]}, {"point": "saddle 2", "what": "Between the two ends of its descents, Si2–O7 breaks.", "unstable_mode_per_cm": "121i", "that_mode_mostly_changes": ["Si2–O7"], "free_energy_at_25_C_kJ_per_mol": {"ωB97M-V": 53.0, "PBE0-D3(BJ)": 57.3, "r²SCAN-D4": 49.6, "LC-ωPBE-D3(BJ)": 55.4, "ωB97M-V in C-PCM": 57.2}, "energy_without_thermal_terms_by_ωB97M-V_kJ_per_mol": -25.8, "centre": "Si2", "centre's_charge": 1.76, "centre's_neighbours": [{"atoms": "Si2–O7", "group": "O(Si), which leaves", "length_ang": 2.332, "bond_order": 0.2, "charge": -1.02, "hydrogen_bonds_accepted": 2}, {"atoms": "Si2–C1", "group": "CH₃", "length_ang": 1.86, "bond_order": 0.8, "charge": -0.9, "angle_from_the_leaving_atom": 83}, {"atoms": "Si2–O3", "group": "O(Si)", "length_ang": 1.658, "bond_order": 0.69, "charge": -1.01, "hydrogen_bonds_accepted": 0, "angle_from_the_leaving_atom": 80}, {"atoms": "Si2–O5", "group": "O(Si)", "length_ang": 1.704, "bond_order": 0.61, "charge": -1.02, "hydrogen_bonds_accepted": 0, "angle_from_the_leaving_atom": 176}, {"atoms": "Si2–O16", "group": "OH", "length_ang": 1.656, "bond_order": 0.75, "charge": -0.89, "hydrogen_bonds_accepted": 1, "angle_from_the_leaving_atom": 83}]}, {"point": "the products' complex", "molecules": "Si₃CH₉O₃⁻ + C₂H₉N₂⁺ + SiH₄O + 3 H₂O", "free_energy_at_25_C_kJ_per_mol": {"ωB97M-V": 18.0, "PBE0-D3(BJ)": 9.6, "r²SCAN-D4": 8.1, "LC-ωPBE-D3(BJ)": 13.4, "ωB97M-V in C-PCM": 23.4}, "energy_without_thermal_terms_by_ωB97M-V_kJ_per_mol": -53.7, "centre": "Si2", "centre's_charge": 1.8, "centre's_neighbours": [{"atoms": "Si2–O7", "group": "OH(Si), which leaves", "length_ang": 3.601, "bond_order": 0, "charge": -0.93, "hydrogen_bonds_accepted": 1}, {"atoms": "Si2–C1", "group": "CH₃", "length_ang": 1.851, "bond_order": 0.78, "charge": -0.94}, {"atoms": "Si2–O3", "group": "O(Si)", "length_ang": 1.656, "bond_order": 0.69, "charge": -1.01, "hydrogen_bonds_accepted": 0}, {"atoms": "Si2–O5", "group": "O(Si)", "length_ang": 1.658, "bond_order": 0.68, "charge": -1.01, "hydrogen_bonds_accepted": 0}, {"atoms": "Si2–O15", "group": "O", "length_ang": 1.603, "bond_order": 0.89, "charge": -1.01, "hydrogen_bonds_accepted": 3}]}], "barrier": {"at_25_C_kJ_per_mol": {"ωB97M-V": 62.8, "PBE0-D3(BJ)": 63.1, "r²SCAN-D4": 55.1, "LC-ωPBE-D3(BJ)": 62.6, "ωB97M-V in C-PCM": 60.5}, "range_over_the_methods_kJ_per_mol": 8.0, "that_range_as_percent_of_ωB97M-V's_barrier": 13, "by_ωB97M-V_it_runs": "from the separate reactants to saddle 1", "its_parts_by_ωB97M-V_kJ_per_mol": {"energy_in_a_vacuum": -23.5, "the_continuum": 16.3, "zero_point_energy": 5.9, "thermal_enthalpy": -5.1, "minus_T_times_entropy": 69.2}, "the_same_rise_by_the_structures'_B3LYP-D4_kJ_per_mol": 71.9}, "rates": [{"celsius": 25, "barrier_by_ωB97M-V_kJ_per_mol": 62.8, "log10_of_the_rate_per_second_with_1_mol_per_L_of_etchant": {"ωB97M-V": 1.8, "PBE0-D3(BJ)": 1.7, "r²SCAN-D4": 3.1, "LC-ωPBE-D3(BJ)": 1.8, "ωB97M-V in C-PCM": 2.2}, "log10_of_the_dilute_rate_constant_from_the_separate_reactants_by_ωB97M-V_L_per_mol_s": 1.8}, {"celsius": 80, "barrier_by_ωB97M-V_kJ_per_mol": 75.0, "log10_of_the_rate_per_second_with_1_mol_per_L_of_etchant": {"ωB97M-V": 1.8, "PBE0-D3(BJ)": 1.7, "r²SCAN-D4": 2.9, "LC-ωPBE-D3(BJ)": 1.8, "ωB97M-V in C-PCM": 2.1}}], "another_path": {"mechanism": "associative: the centre takes a new group, and the bond breaks afterwards", "points": ["the reactants' complex", {"point": "saddle 3", "what": "Between the two ends of its descents, Si2–O9 forms.", "unstable_mode_per_cm": "94i", "that_mode_mostly_changes": ["Si2–O9"], "free_energy_at_25_C_kJ_per_mol": {"ωB97M-V": 66.2, "PBE0-D3(BJ)": 71.7, "r²SCAN-D4": 67.4, "LC-ωPBE-D3(BJ)": 69.8, "ωB97M-V in C-PCM": 67.9}, "energy_without_thermal_terms_by_ωB97M-V_kJ_per_mol": -7.3, "centre": "Si2", "centre's_charge": 1.77, "centre's_neighbours": [{"atoms": "Si2–O7", "group": "O(Si), which leaves", "length_ang": 1.672, "bond_order": 0.68, "charge": -0.99, "hydrogen_bonds_accepted": 1}, {"atoms": "Si2–C1", "group": "CH₃", "length_ang": 1.853, "bond_order": 0.82, "charge": -0.9, "angle_from_the_leaving_atom": 117}, {"atoms": "Si2–O3", "group": "O(Si)", "length_ang": 1.698, "bond_order": 0.61, "charge": -1.02, "hydrogen_bonds_accepted": 0, "angle_from_the_leaving_atom": 97}, {"atoms": "Si2–O5", "group": "O(Si)", "length_ang": 1.652, "bond_order": 0.71, "charge": -1.0, "hydrogen_bonds_accepted": 0, "angle_from_the_leaving_atom": 114}, {"atoms": "Si2–O9", "group": "OH₂", "length_ang": 2.292, "bond_order": 0.21, "charge": -0.77, "hydrogen_bonds_accepted": 0, "angle_from_the_leaving_atom": 83}]}, {"point": "intermediate 2", "what": "an adduct", "molecules": "Si₄CH₁₄O₄ + C₂H₈N₂ + 3 H₂O", "free_energy_at_25_C_kJ_per_mol": {"ωB97M-V": 65.8, "PBE0-D3(BJ)": 67.2, "r²SCAN-D4": 63.0, "LC-ωPBE-D3(BJ)": 65.7, "ωB97M-V in C-PCM": 64.6}, "energy_without_thermal_terms_by_ωB97M-V_kJ_per_mol": -10.5, "centre": "Si2", "centre's_charge": 1.76, "centre's_neighbours": [{"atoms": "Si2–O7", "group": "O(Si), which leaves", "length_ang": 1.69, "bond_order": 0.65, "charge": -0.99, "hydrogen_bonds_accepted": 1}, {"atoms": "Si2–C1", "group": "CH₃", "length_ang": 1.869, "bond_order": 0.79, "charge": -0.91, "angle_from_the_leaving_atom": 118}, {"atoms": "Si2–O3", "group": "O(Si)", "length_ang": 1.764, "bond_order": 0.53, "charge": -1.02, "hydrogen_bonds_accepted": 0, "angle_from_the_leaving_atom": 92}, {"atoms": "Si2–O5", "group": "O(Si)", "length_ang": 1.676, "bond_order": 0.69, "charge": -1.01, "hydrogen_bonds_accepted": 0, "angle_from_the_leaving_atom": 116}, {"atoms": "Si2–O9", "group": "OH₂", "length_ang": 1.925, "bond_order": 0.4, "charge": -0.74, "hydrogen_bonds_accepted": 0, "angle_from_the_leaving_atom": 88}]}, {"point": "saddle 4", "what": "Between the two ends of its descents, H39 moves from O14 to N13.", "unstable_mode_per_cm": "425i", "that_mode_mostly_changes": ["N13–H39", "O14–H39"], "free_energy_at_25_C_kJ_per_mol": {"ωB97M-V": 63.0, "PBE0-D3(BJ)": 64.7, "r²SCAN-D4": 56.6, "LC-ωPBE-D3(BJ)": 61.5, "ωB97M-V in C-PCM": 67.4}, "energy_without_thermal_terms_by_ωB97M-V_kJ_per_mol": -7.9, "note": "By ωB97M-V, with the thermal terms, it lies under a neighbouring minimum, and so is no barrier from that side.", "centre": "Si2", "centre's_charge": 1.75, "centre's_neighbours": [{"atoms": "Si2–O7", "group": "O(Si), which leaves", "length_ang": 1.69, "bond_order": 0.66, "charge": -0.99, "hydrogen_bonds_accepted": 1}, {"atoms": "Si2–C1", "group": "CH₃", "length_ang": 1.87, "bond_order": 0.79, "charge": -0.91, "angle_from_the_leaving_atom": 121}, {"atoms": "Si2–O3", "group": "O(Si)", "length_ang": 1.674, "bond_order": 0.67, "charge": -1.0, "hydrogen_bonds_accepted": 0, "angle_from_the_leaving_atom": 117}, {"atoms": "Si2–O5", "group": "O(Si)", "length_ang": 1.786, "bond_order": 0.52, "charge": -1.0, "hydrogen_bonds_accepted": 1, "angle_from_the_leaving_atom": 90}, {"atoms": "Si2–O14", "group": "OH₂", "length_ang": 1.91, "bond_order": 0.42, "charge": -0.76, "hydrogen_bonds_accepted": 0, "angle_from_the_leaving_atom": 87}], "other_changing_bonds": [{"atoms": "N13–H39", "length_ang": 1.383, "bond_order": 0.35}, {"atoms": "O14–H39", "length_ang": 1.142, "bond_order": 0.5}]}, "intermediate 1", "saddle 2", "the products' complex"], "barrier_at_25_C_kJ_per_mol": {"ωB97M-V": 66.2, "PBE0-D3(BJ)": 71.7, "r²SCAN-D4": 67.4, "LC-ωPBE-D3(BJ)": 69.8, "ωB97M-V in C-PCM": 67.9}}, "net_reaction": {"about": "That bond's reaction with the neutral reagent, between separate molecules in the continuum with no explicit water, each at 1 mol/L but for water, which is pure. Against eight measured equilibria, ωB97M-V's net reactions are 28 kJ/mol (109%) too favourable for the four in which HF replaces a borate's OH, and 6 (47%) off on average for the rest.", "smiles": "C[Si](O[SiH3])(O[SiH3])O[SiH3] + O >> C[Si](O)(O[SiH3])O[SiH3] + O[SiH3]", "free_energy_at_25_C_kJ_per_mol": {"ωB97M-V": 5.2, "PBE0-D3(BJ)": 6.6, "r²SCAN-D4": 4.5, "LC-ωPBE-D3(BJ)": 8.6, "CCSD(T)": 7.1, "ωB97M-V in C-PCM": 5.9}, "energy_without_thermal_terms_by_ωB97M-V_kJ_per_mol": 21.3}, "starts_in_the_search": 10019, "series": ["Si(OSiH₃)₂R–OSiH₃, in which what changes is the group R on the centre", "Si–OSiH₃, with OSiH₃ or CH₃ on the centre, in which what changes is the number of CH₃ groups on the centre", "Si(OSiH₃)₂(CH₃)–OSiH₃ with each etchant"], "structures_ang": {"the separate cluster": ["C -0.436 2.514 -1.015", "Si -0.142 0.832 -0.345", "O -1.552 0.116 0.077", "Si -2.288 -0.923 1.121", "O 0.814 0.897 0.982", "Si 1.932 0.108 1.898", "O 0.594 -0.116 -1.459", "Si 0.783 -1.652 -2.021", "H 0.515 2.979 -1.320", "H -0.908 3.155 -0.255", "H -1.099 2.469 -1.893", "H -1.984 -0.538 2.520", "H -1.806 -2.304 0.877", "H -3.748 -0.852 0.884", "H 2.375 1.025 2.972", "H 1.325 -1.108 2.493", "H 3.090 -0.284 1.059", "H -0.543 -2.267 -2.273", "H 1.557 -1.586 -3.281", "H 1.519 -2.465 -1.022"], "the reactants' complex": ["C 3.647 -0.910 -0.932", "Si 2.141 0.134 -0.862", "O 1.665 0.459 0.662", "Si 2.056 0.891 2.200", "O 0.852 -0.618 -1.564", "Si 0.116 -0.634 -3.052", "O 2.378 1.542 -1.660", "Si 1.957 3.137 -1.703", "O -3.430 -0.015 -1.527", "N -1.729 -0.656 2.330", "C -2.703 0.396 1.996", "C -2.053 1.575 1.284", "N -1.516 1.208 -0.035", "O -0.497 -2.193 0.455", "O 1.776 -2.860 1.883", "O -2.966 -2.676 -0.838", "H 3.928 -1.111 -1.978", "H 4.492 -0.404 -0.437", "H 3.471 -1.871 -0.426", "H 1.879 2.355 2.351", "H 3.465 0.528 2.485", "H 1.157 0.184 3.138", "H -0.593 0.647 -3.273", "H 1.139 -0.823 -4.107", "H -0.841 -1.760 -3.057", "H 2.446 3.816 -0.479", "H 2.583 3.738 -2.901", "H 0.481 3.269 -1.782", "H -3.251 0.187 -2.457", "H -3.161 -1.753 -1.122", "H -1.030 -0.288 2.980", "H -2.201 -1.411 2.833", "H -3.213 0.781 2.897", "H -3.476 -0.047 1.348", "H -2.819 2.353 1.138", "H -1.274 2.010 1.940", "H -2.698 0.456 -1.004", "H -1.173 2.043 -0.514", "H -0.705 0.600 0.076", "H -0.929 -1.544 1.104", "H 1.850 -3.825 1.873", "H 0.955 -2.667 1.368", "H -0.086 -1.644 -0.238", "H -2.093 -2.600 -0.393"], "saddle 1": ["C 0.476 -1.997 1.864", "Si 1.209 -1.196 0.338", "O 2.640 -0.318 0.421", "Si 3.096 1.105 1.099", "O 2.080 -2.630 -0.216", "Si 3.661 -3.013 -0.182", "O 0.352 -1.155 -1.123", "Si 0.704 -1.958 -2.524", "O -3.408 -1.369 1.240", "N -2.989 2.113 -0.934", "C -2.069 2.976 -0.176", "C -0.762 3.206 -0.921", "N -0.055 1.942 -1.207", "O 0.314 0.434 0.765", "O -1.824 0.462 2.502", "O -2.398 -0.580 -1.120", "H -0.593 -2.205 1.693", "H 0.970 -2.947 2.110", "H 0.536 -1.329 2.737", "H 4.581 1.134 1.063", "H 2.597 2.280 0.341", "H 2.664 1.219 2.514", "H 3.800 -4.437 -0.594", "H 4.483 -2.200 -1.119", "H 4.254 -2.879 1.177", "H 2.102 -1.742 -2.968", "H 0.414 -3.410 -2.450", "H -0.195 -1.368 -3.549", "H -3.040 -1.147 0.339", "H -3.109 -2.274 1.420", "H -3.222 2.549 -1.830", "H -3.873 2.027 -0.428", "H -2.507 3.966 0.044", "H -1.865 2.489 0.790", "H -0.954 3.757 -1.858", "H -0.104 3.830 -0.299", "H 0.868 2.135 -1.603", "H -0.557 1.397 -1.912", "H 0.111 1.145 -0.133", "H -0.469 0.411 1.367", "H -1.516 0.104 3.348", "H -2.426 -0.234 2.135", "H -2.552 0.413 -1.085", "H -1.426 -0.705 -1.076"], "intermediate 1": ["C -1.853 -1.105 0.074", "Si -0.102 -0.857 0.705", "O 0.288 -1.279 2.299", "Si 0.526 -2.678 3.113", "O 0.378 -2.535 0.164", "Si 1.795 -3.080 -0.435", "O -0.461 0.816 1.336", "Si -0.135 1.423 2.814", "O -1.672 0.992 -2.978", "N -1.258 2.515 -0.624", "C -0.342 3.662 -0.862", "C 1.009 3.237 -1.414", "N 1.772 2.413 -0.466", "O 0.712 -0.297 -2.978", "O -1.472 -4.540 0.077", "O 1.079 -0.227 -0.316", "H -1.849 -1.537 -0.939", "H -2.374 -1.827 0.727", "H -2.445 -0.180 0.062", "H -0.630 -3.600 2.984", "H 0.682 -2.323 4.547", "H 1.755 -3.393 2.687", "H 2.984 -2.540 0.276", "H 1.818 -4.562 -0.288", "H 1.957 -2.782 -1.884", "H -0.956 0.826 3.901", "H -0.470 2.876 2.766", "H 1.298 1.323 3.202", "H -0.837 0.458 -3.030", "H -2.373 0.345 -2.809", "H -2.179 2.852 -0.324", "H -1.410 1.951 -1.494", "H -0.224 4.196 0.092", "H -0.831 4.339 -1.576", "H 1.543 4.165 -1.688", "H 0.868 2.661 -2.342", "H 1.904 2.919 0.413", "H 2.710 2.252 -0.838", "H 0.877 -0.354 -1.998", "H 0.743 -1.213 -3.293", "H -0.841 -3.779 0.137", "H -2.327 -4.163 0.327", "H -0.911 1.866 0.138", "H 1.253 0.763 -0.265"], "saddle 2": ["C -0.044 -2.162 2.363", "Si 0.168 -1.604 0.602", "O -1.217 -1.292 -0.255", "Si -2.025 -2.035 -1.473", "O 0.570 -3.082 -0.145", "Si 1.821 -3.757 -0.943", "O -0.419 0.470 1.493", "Si 0.142 1.150 2.846", "O -3.061 0.600 1.411", "N -0.402 1.739 -0.886", "C 0.415 2.978 -0.852", "C 1.908 2.682 -0.850", "N 2.316 1.853 0.293", "O -3.289 1.894 -0.987", "O 1.112 -0.143 -2.632", "O 1.503 -0.772 0.085", "H -0.006 -3.260 2.426", "H 0.761 -1.762 2.999", "H -1.001 -1.817 2.778", "H -1.161 -2.247 -2.661", "H -3.152 -1.151 -1.858", "H -2.570 -3.347 -1.039", "H 3.070 -3.728 -0.135", "H 1.480 -5.174 -1.229", "H 2.093 -3.074 -2.235", "H -0.710 0.842 4.035", "H 0.194 2.642 2.743", "H 1.526 0.710 3.196", "H -3.419 -0.298 1.364", "H -2.063 0.483 1.440", "H -1.407 1.935 -1.059", "H -0.069 1.096 -1.625", "H 0.122 3.542 0.045", "H 0.166 3.583 -1.734", "H 2.434 3.653 -0.876", "H 2.175 2.146 -1.773", "H 2.207 2.382 1.161", "H 3.315 1.649 0.222", "H -3.579 1.244 -1.645", "H -3.289 1.397 -0.127", "H 1.369 -0.487 -1.748", "H 0.706 -0.899 -3.081", "H -0.367 1.226 0.047", "H 1.675 0.194 0.300"], "the products' complex": ["C -2.461 -2.369 -1.595", "Si -0.919 -1.633 -0.884", "O 0.245 -1.605 -2.062", "Si 1.773 -2.122 -2.368", "O -0.308 -2.650 0.275", "Si -0.581 -3.523 1.633", "O -0.548 1.844 -1.743", "Si 0.558 1.702 -2.954", "O -2.028 2.883 2.193", "N 2.356 2.220 1.066", "C 2.330 0.762 0.895", "C 1.555 0.067 2.001", "N 0.113 0.435 2.001", "O -3.307 0.726 0.910", "O -1.121 -0.161 -0.285", "O -0.011 3.531 0.410", "H -2.276 -3.380 -1.992", "H -2.848 -1.743 -2.415", "H -3.246 -2.441 -0.824", "H 1.827 -3.607 -2.365", "H 2.170 -1.625 -3.705", "H 2.723 -1.610 -1.350", "H -1.842 -4.298 1.514", "H -0.680 -2.619 2.808", "H 0.554 -4.456 1.832", "H 1.839 1.123 -2.472", "H 0.816 3.072 -3.461", "H 0.057 0.863 -4.073", "H -1.327 3.150 1.551", "H -2.507 2.150 1.745", "H 2.811 2.464 1.950", "H 2.930 2.639 0.331", "H 3.342 0.318 0.887", "H 1.872 0.533 -0.079", "H 1.968 0.314 2.990", "H 1.614 -1.020 1.864", "H -0.034 1.435 2.181", "H -0.391 -0.071 2.738", "H -3.926 1.030 0.230", "H -2.525 0.354 0.406", "H -0.778 1.016 -1.176", "H -0.365 0.201 1.065", "H -0.253 3.018 -0.393", "H 0.829 3.084 0.719"], "saddle 3": ["C -1.845 -2.333 -0.850", "Si -0.709 -1.617 0.428", "O -1.347 -2.190 1.893", "Si -2.627 -2.839 2.663", "O 0.816 -2.214 0.645", "Si 1.546 -3.014 1.886", "O -0.864 0.016 0.755", "Si -0.922 0.752 2.244", "O 0.367 -0.857 -1.448", "N 0.611 2.592 -0.714", "C 1.917 2.720 -0.055", "C 2.960 1.787 -0.656", "N 2.602 0.374 -0.459", "O -2.663 1.336 -1.022", "O 0.615 2.803 -3.408", "O -1.142 0.653 -3.260", "H -2.708 -2.837 -0.390", "H -1.303 -3.069 -1.464", "H -2.220 -1.551 -1.526", "H -2.414 -2.718 4.126", "H -3.888 -2.139 2.302", "H -2.778 -4.277 2.318", "H 0.891 -4.318 2.151", "H 1.546 -2.205 3.128", "H 2.948 -3.256 1.469", "H -2.195 0.457 2.942", "H 0.221 0.318 3.079", "H -0.835 2.208 1.993", "H -0.142 -0.295 -2.077", "H 1.166 -0.323 -1.142", "H -0.041 3.278 -0.330", "H 0.201 1.677 -0.515", "H 1.850 2.531 1.034", "H 2.266 3.758 -0.179", "H 3.940 2.033 -0.206", "H 3.042 1.973 -1.739", "H 3.340 -0.226 -0.833", "H 2.552 0.163 0.541", "H -2.032 0.902 -0.411", "H -2.588 2.282 -0.823", "H 0.667 2.755 -2.392", "H 1.491 2.528 -3.718", "H -0.537 1.415 -3.421", "H -1.755 0.968 -2.558"], "intermediate 2": ["C -2.247 -2.062 -0.871", "Si -0.955 -1.383 0.297", "O -1.818 -1.806 1.777", "Si -3.193 -2.435 2.363", "O 0.397 -2.230 0.808", "Si 0.689 -3.064 2.195", "O -1.001 0.262 0.679", "Si -1.303 0.950 2.155", "O 0.167 -0.948 -1.206", "N 2.540 -0.041 -0.590", "C 2.529 1.011 0.440", "C 1.769 2.254 0.000", "N 2.393 2.902 -1.167", "O -1.892 2.070 -1.266", "O 1.943 1.616 -3.533", "O -0.603 0.632 -3.243", "H -3.241 -1.668 -0.600", "H -2.296 -3.158 -0.756", "H -2.065 -1.841 -1.931", "H -3.141 -2.415 3.848", "H -4.390 -1.662 1.932", "H -3.388 -3.845 1.924", "H 2.063 -3.614 2.061", "H -0.244 -4.203 2.382", "H 0.656 -2.199 3.398", "H -2.719 0.815 2.570", "H -0.414 0.405 3.207", "H -1.010 2.394 1.987", "H -0.192 -0.396 -1.954", "H 1.114 -0.563 -0.968", "H 3.061 -0.852 -0.249", "H 3.037 0.280 -1.423", "H 3.556 1.298 0.734", "H 2.039 0.603 1.338", "H 1.710 2.935 0.868", "H 0.738 1.982 -0.271", "H 1.924 3.790 -1.355", "H 3.366 3.142 -0.958", "H -1.537 1.444 -0.595", "H -1.458 2.913 -1.070", "H 2.060 2.283 -4.226", "H 2.156 2.094 -2.666", "H 0.286 1.040 -3.398", "H -1.085 1.270 -2.668"], "saddle 4": ["C 0.126 -1.934 2.005", "Si 0.914 -0.908 0.655", "O 2.160 0.161 0.979", "Si 2.426 1.512 1.869", "O 2.091 -2.171 0.202", "Si 3.714 -2.184 0.420", "O 0.291 -0.915 -0.916", "Si 0.987 -1.443 -2.319", "O 0.998 -4.694 0.025", "N -3.173 2.159 -1.567", "C -2.598 2.986 -0.494", "C -1.149 3.353 -0.779", "N -0.291 2.161 -0.920", "O -0.277 0.542 1.015", "O -2.487 -0.506 -1.328", "O -2.904 -0.280 1.342", "H 0.896 -2.498 2.552", "H -0.460 -1.345 2.724", "H -0.549 -2.676 1.544", "H 3.896 1.674 1.990", "H 1.872 2.721 1.211", "H 1.844 1.391 3.229", "H 4.201 -3.528 0.008", "H 4.422 -1.175 -0.408", "H 4.098 -1.980 1.842", "H 2.372 -0.939 -2.472", "H 0.973 -2.918 -2.447", "H 0.160 -0.874 -3.413", "H 1.378 -3.784 0.077", "H 0.408 -4.748 0.791", "H -3.103 2.645 -2.465", "H -4.173 2.026 -1.401", "H -3.157 3.928 -0.346", "H -2.662 2.419 0.448", "H -1.094 3.977 -1.688", "H -0.762 3.953 0.058", "H 0.681 2.444 -1.067", "H -0.557 1.624 -1.748", "H -0.319 1.290 0.154", "H -1.205 0.269 1.214", "H -2.660 0.469 -1.497", "H -1.518 -0.587 -1.207", "H -2.880 -0.464 0.366", "H -2.930 -1.152 1.763"]}, "run_times": ["search by a learned potential (OrbMol-v2) plus a model of solvation (44 atoms): 1,370 s on 32 vCPUs (AMD EPYC).", "convergence of saddles, with the descents to their ends, by B3LYP-D4 in C-PCM water, in PySCF, 4 runs (44 atoms): 1,791 to 2,042 s each on 16 vCPUs (AMD EPYC, Intel Xeon).", "relaxation of the lowest candidates by B3LYP-D4 in C-PCM water, in PySCF, 5 runs (44 atoms): 118 to 1,889 s each on 16 vCPUs (AMD EPYC, Intel Xeon).", "vibrations by B3LYP-D4 in C-PCM water, in PySCF, 16 runs (44 atoms): 1,068 to 1,860 s each on 32 vCPUs (AMD EPYC, Intel Xeon).", "search by a learned potential (OrbMol-v2) plus a model of solvation, 3 runs (17 to 24 atoms): 240 to 1,442 s each on 16 vCPUs (AMD EPYC).", "relaxation of the lowest candidates by B3LYP-D4 in C-PCM water, in PySCF, 3 runs (17 to 24 atoms): 146 to 288 s each on 8 vCPUs (AMD EPYC, Intel Xeon).", "vibrations by B3LYP-D4 in C-PCM water, in PySCF, 3 runs (17 to 24 atoms): 178 to 399 s each on 16 vCPUs (AMD EPYC).", "search by a learned potential (OrbMol-v2) plus a model of solvation, 2 runs (3 to 6 atoms): 10 to 18 s each on 4 vCPUs (AMD EPYC).", "relaxation of the lowest candidates by B3LYP-D4 in C-PCM water, in PySCF, 2 runs (3 to 6 atoms): 17 s each on 4 vCPUs (AMD EPYC).", "vibrations by B3LYP-D4 in C-PCM water, in PySCF, 2 runs (3 to 6 atoms): 7 to 21 s each on 4 vCPUs (AMD EPYC).", "def2-TZVPD single points in PySCF, in four functionals in SMD water, and in ωB97M-V also in C-PCM and a vacuum, 8 runs (44 atoms): 757 to 1,433 s each on 16 vCPUs (AMD EPYC, Intel Xeon).", "def2-TZVPD single points in PySCF, in four functionals in SMD water, and in ωB97M-V also in C-PCM and a vacuum, 5 runs (3 to 24 atoms): 18 to 461 s each on 4 vCPUs (AMD EPYC)."]}